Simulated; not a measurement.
{"formula": "Rb4ThMo4O16", "space_group": "C2/c", "property": "point defect", "of": {"defect": "O vacancy", "site": ["O", "8f", 0.1834, 0.2852, 0.0804]}, "method": {"name": "HSE06 supercell at one k-point, with the atoms held where r²SCAN left them after a search in PBEsol, and corrected for its size, with a higher spin's energy counted from its closed shell's by a second code", "program": "VASP 6.6.1, with our DFT code for the band gap and the permittivities, our DFT code for the energy of a higher spin against its closed shell, and pydefect 0.10.1 for the correction", "known_error": "Seven anion vacancies' levels were 0.5 eV from measured ones on average. None of those checks against measurement had a state whose energy was counted from its closed shell's by a second code, as one is here."}, "notes": ["VASP then ran HSE06 on three of the defect's structures and on the perfect cell, with the atoms held. Those are the states that were stable in r²SCAN or might become so, and the hybrid hasn't tested any other charge. The valence-band top is the perfect cell's highest level, moved by r²SCAN's step from its k-point to the true top, and the gap of 5.1 eV is HSE06's by our DFT code. These values leave out spin–orbit coupling, which hardly changes the ground state's gap.", "In such a compound of Mo, HSE06's gap may be too wide as well as too narrow, and the levels' depths err with it.", "The remaining notes are on the crystal's structure and ground state.", "In a wide-gap oxide of Ti, V, Nb, Ta, Mo or W, the gap in r²SCAN is typically 0 to 15% below the measured edge of absorption, by our tests."], "caution": "Some of these results are doubtful; see the notes after them.", "structure": {"cell": {"a": 26.921, "b": 6.39, "c": 11.408, "beta": 114.05}, "sites": [["Rb", "8f", 0.1106, 0.2483, 0.2058], ["Rb", "8f", 0.2253, 0.2523, 0.6494], ["Th", "4e", 0, 0.7475, 0.25], ["Mo", "8f", 0.0509, 0.2453, 0.474], ["Mo", "8f", 0.1637, 0.2176, 0.9182], ["O", "8f", 0.0027, 0.0535, 0.381], ["O", "8f", 0.0318, 0.362, 0.5919], ["O", "8f", 0.0554, 0.4408, 0.3678], ["O", "8f", 0.0911, 0.1583, 0.8393], ["O", "8f", 0.114, 0.1328, 0.5546], ["O", "8f", 0.1806, 0.4221, 0.8389], ["O", "8f", 0.1834, 0.2852, 0.0804], ["O", "8f", 0.1976, 0.01, 0.4051]], "relaxed_in": "r²SCAN", "starting_structure": "a measured one from the Crystallography Open Database"}, "values": {"host_band_gap_eV": 5.15, "stable_charges": [2, 1, 0], "further_charges_may_be_stable": true, "transition_levels": [{"charges": "+2/+1", "above_valence_band_eV": 3.09, "below_conduction_band_eV": 2.06}, {"charges": "+1/0", "above_valence_band_eV": 3.92, "below_conduction_band_eV": 1.22}]}, "ground_state": {"method": "r²SCAN", "program": "our DFT code", "energy_above_hull_meV_per_atom": 0, "magnetic_order": "none"}, "notes_on_the_results": {"notes": ["Charges from +2 to 0 were calculated, in a supercell of 100 atoms whose images lie 12.8 Å apart. There, at one mean-value k-point, away from Γ, VASP relaxed eight defect structures with PBEsol, and then, with r²SCAN, the best at each charge that the defect held. A relaxation stops, often at its first step in the second functional, once it is predicted to gain under 4 meV more in the first or 8 meV in the second, and that gain is counted. One that runs out of steps may have up to 50 meV left. The size correction (after Kumagai and Oba) uses a static permittivity of 7.3 to 10.3 by axis. Of three sites it is on the one that is lowest at a charge of +2, by 0.32 and 0.36 eV in PBEsol. Its other charges were started only there, and on another site its levels may differ. Of the eight sites that O has, only three were calculated.", "As the Fermi level rises through the gap, the defect's charge goes from +2 to +1, then 0. (+2/+1) lies 3.09 eV above the valence-band top and 2.06 eV below the conduction-band bottom. (+1/0) lies 3.92 eV above the valence-band top and 1.22 eV below the conduction-band bottom. No negative state was found to be stable in the gap.", "At a charge of +2, one O atom nearby moves 2.7 Å, into the empty site (so that the vacancy is then on that atom's site), and then has 1 Mo at 1.72 Å. At a charge of +1, with one unpaired electron and 85% of the atoms' spin on one Mo, one O atom nearby moves 2.9 Å, into the empty site (so that the vacancy is then on that atom's site), and then has 1 Mo at 1.74 Å. At a charge of 0, with two unpaired electrons and 80% of the atoms' spin on two Mo, one O atom nearby moves 2.9 Å, into the empty site (so that the vacancy is then on that atom's site), and then has 1 Mo at 1.75 Å.", "Where a closed shell's last filled and first empty orbitals lay close in energy and were at least partly localised, our DFT code relaxed it in r²SCAN both without spin and as a triplet. For the charge of 0, where they lay 0.61 eV apart, the triplet was then relaxed in VASP too, and there it lies 0.12 eV lower than the closed shell, and so takes its place. So the spin at 0 is unsure in r²SCAN. Our DFT code then ran HSE06 on both spins, each held at its own structure in r²SCAN. The higher spin's energy is VASP's for the closed shell plus our DFT code's difference, and its atoms' spins are our DFT code's, by Hirshfeld's partition. In HSE06 the triplet at 0 is 0.32 eV lower than the closed shell, and takes its place. No state with opposed spins and no net moment was sought.", "At a charge of 0, HSE06 leaves a force of 1.0 eV/Å, net of any in the perfect cell, on an atom, so that state might gain up to some tenths of an eV by relaxing.", "No run was made at a negative charge, since the search stops where PBEsol shows no level of the defect's own for more electrons, so such a state isn't ruled out.", "Each charge's spin was chosen at a k-point that splits degenerate levels, and in PBEsol unless another came close there or a triplet was run as above, so a higher one may be the true one. At a charge of +2, +1 and 0 the vacancy has moved from the site that is named to a neighbouring one, which may be of another kind. Only the nearest neighbours are listed, so longer bonds may be left out."]}, "run_times": {"this_property": ["Our DFT code, r²SCAN single point (50 atoms, 15 k-points): 12 s on 16 vCPUs (AMD EPYC).", "Our DFT code, HSE06 single point with band energies (50 atoms, 9 k-points, bands at 4 k-points): 6.1 min on 32 vCPUs (AMD EPYC).", "Our DFT code, r²SCAN single point with band energies (50 atoms, 36 k-points, bands at 4 k-points): 22 s on 16 vCPUs (AMD EPYC).", "Our DFT code, r²SCAN DFPT Γ-point phonons, permittivity and Born charges with their ground state (50 atoms, 15 k-points, further k-points of its own for the field's response): 4.4 min on 16 vCPUs (AMD EPYC).", "pydefect, finite-size charge corrections, 10 runs: 2 to 4 s each on 4 vCPUs, summing to 25 s.", "Our DFT code, r²SCAN relaxation of a supercell's atoms, to compare its spins (99 atoms, 1 k-point, 2 steps): 2.2 min on 4 vCPUs (Intel Xeon).", "Our DFT code, r²SCAN relaxation of a supercell's atoms, to compare its spins (99 atoms, 1 k-point, spin-polarised, 7 steps): 4.0 min on 16 vCPUs (Intel Xeon).", "Our DFT code, HSE06 single point of a supercell, to compare its spins, 2 runs (99 atoms, 1 k-point): 5.5 min and 17 min (spin-polarised) on 4 vCPUs (Intel Xeon).", "Its runs, timed or not, include those on the perfect crystal, and the semilocal search for the defect's structures."]}}